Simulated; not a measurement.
{"formula": "Sn2O(SO4)", "space_group": "P-42_1c", "property": "point defect", "of": {"defect": "Mn on Sn's site", "site": ["Sn", "8e", 0.005, 0.1618, 0.1337]}, "method": {"name": "HSE06 supercell at one k-point, with the atoms held where r²SCAN left them after a search in PBEsol, and corrected for its size", "program": "VASP 6.6.1, with our DFT code for the band gap and the permittivities, and pydefect 0.10.1 for the correction", "known_error": "Twelve levels of V to Ni in five semiconductors, none an oxide or halide, lay 0.2 eV too near the valence band on average and up to 0.75."}, "notes": ["Only the nearest neighbours are listed, so longer bonds may be left out.", "The remaining notes are on the crystal's structure and ground state.", "The gap in r²SCAN is typically 20 to 30% too narrow, by our tests."], "caution": "Some of these results are doubtful; see the notes after them.", "structure": {"cell": {"a": 10.979, "c": 8.974}, "sites": [["Sn", "8e", 0.005, 0.1618, 0.1337], ["Sn", "8e", 0.0154, 0.2896, 0.757], ["S", "8e", 0.2072, 0.7925, 0.5078], ["O", "8e", 0.0169, 0.1266, 0.8881], ["O", "8e", 0.102, 0.8322, 0.5989], ["O", "8e", 0.1521, 0.321, 0.438], ["O", "8e", 0.1583, 0.7151, 0.0055], ["O", "8e", 0.1653, 0.1871, 0.65]], "relaxed_in": "r²SCAN", "starting_structure": "a calculated one from the Materials Project"}, "values": {"host_band_gap_eV": 4.59, "stable_charges": [3, 1, 0, -3], "transition_levels": [{"charges": "+3/+1", "above_valence_band_eV": 0.11, "below_conduction_band_eV": 4.49}, {"charges": "+1/0", "above_valence_band_eV": 0.89, "below_conduction_band_eV": 3.71}, {"charges": "0/-3", "above_valence_band_eV": 3.8, "below_conduction_band_eV": 0.79}]}, "ground_state": {"method": "r²SCAN", "program": "our DFT code", "energy_above_hull_meV_per_atom": 164, "magnetic_order": "none"}, "notes_on_the_results": {"notes": ["Charges from +3 to −3 were calculated, in a supercell of 128 atoms whose images lie 14.2 Å apart. There, at one mean-value k-point, away from Γ, VASP relaxed 50 defect structures with PBEsol, and then, with r²SCAN, the best at each charge that the defect held. A relaxation stops, often at its first step in the second functional, once it is predicted to gain under 4 meV more in the first or 8 meV in the second, and that gain is counted. One that runs out of steps may have up to 50 meV left. The size correction (after Kumagai and Oba) uses a static permittivity of 15.7 to 17.3 by axis. Of two sites it is on the one that is lowest at a charge of +3, by 0.36 eV in PBEsol. Its other charges were started only there, and on another site its levels may differ.", "VASP then ran HSE06 on seven of the defect's structures and on the perfect cell, with the atoms held. Those are the states that were stable in r²SCAN or might become so, with any other spin that lay lowest in PBEsol but that neither of the two could hold, and the hybrid hasn't tested any other charge. The valence-band top is the perfect cell's highest level, moved by r²SCAN's step from its k-point to the true top, and the gap of 4.6 eV is HSE06's by our DFT code. These values leave out spin–orbit coupling, which narrows the ground state's gap by 0.02 eV.", "As the Fermi level rises through the gap, the defect's charge goes from +3 to +1, then 0, then −3. (+3/+1) lies 0.11 eV above the valence-band top and 4.49 eV below the conduction-band bottom. It takes more than one electron at once (negative U), and there the charge +2 lies 0.38 eV higher. (+1/0) lies 0.89 eV above the valence-band top and 3.71 eV below the conduction-band bottom. (0/−3) lies 3.80 eV above the valence-band top and 0.79 eV below the conduction-band bottom. It takes more than one electron at once (negative U), and there the charge −1 lies 0.54 eV higher and −2 lies 0.43 eV higher.", "Counting from the valence-band top, the study from r²SCAN's energies, in the same gap, has (+3/+1) at 0.40 eV; (+1/0) at 1.28 eV; (0/−3) at 3.72 eV.", "At a charge of +3, with two unpaired electrons and 76% of the atoms' spin on one Mn, it has 5 O at 1.79 to 1.99 Å, where Sn had 4 O at 2.16 to 2.52 Å, and lies 0.7 Å off the site, and 2 O atoms have moved 2.1 Å towards the defect's site. At a charge of +1, with four unpaired electrons and 96% of the atoms' spin on one Mn, it has 5 O at 1.85 to 2.11 Å, where Sn had 4 O at 2.16 to 2.52 Å, and lies 0.5 Å off the site, and 2 O atoms have moved 2.1 Å towards the defect's site. At a charge of 0, with five unpaired electrons and 97% of the atoms' spin on one Mn, it has 5 O at 2.02 to 2.30 Å, where Sn had 4 O at 2.16 to 2.52 Å, and lies 0.3 Å off the site, and 2 O atoms have moved 1.9 to 2.0 Å towards the defect's site. At a charge of −3, with four unpaired electrons and 87% of the atoms' spin on one Mn, it has 4 O at 2.14 to 2.43 Å, where Sn had 4 O at 2.16 to 2.52 Å, and one Sn atom has moved 1.7 Å towards the defect's site.", "At a charge of +3, +1 and −3 at least one starting structure didn't settle, or rearranged the whole cell, and is left out. Where Mn has a partly filled d or f shell, its levels are less sure, since its structures and spins come from semilocal functionals, and a hybrid too can misplace such a shell. That near the valence-band top, and at so high a charge, (+3/+1) may not lie in the gap at all, given the error of the correction for the cell's size.", "In r²SCAN another spin lay about as low at a charge of +3. The hybrid may not have been run with that spin, so such a charge may be more stable than it seems here.", "In the study in r²SCAN, the last hole at a charge of +3 is bound hardly more deeply, if at all, than one that traps itself in the perfect crystal, which gains 1.01 eV with its self-interaction avoided. So it may belong or pass to the host, and that charge may not be stable. In the study in r²SCAN, the last electron at a charge of −3 is bound hardly more deeply, if at all, than one that traps itself in the perfect crystal, which gains 0.81 eV with its self-interaction avoided. So it may belong or pass to the host, and that charge may not be stable. HSE06 often makes so wide a gap too narrow, by a few tenths of an eV or, in the widest, by over 2 eV, so levels may lie further from one edge or both than is given, and one just inside the true gap may be missed.", "The remaining notes are on the crystal's structure and ground state.", "Learned potentials relaxed some other structures of this formula and put them higher, and DFT didn't calculate them, so one may still be lower."]}, "run_times": {"this_property": ["Our DFT code, r²SCAN single point, 2 runs (64 atoms): 30 s (3×3×3 k-mesh) and 2.2 min (54 k-points) on 4 vCPUs (Intel Xeon).", "Our DFT code, HSE06 single point (64 atoms, 4 k-points): 5.3 min on 32 vCPUs (Intel Xeon).", "Our DFT code, r²SCAN single point with band energies (64 atoms, 16 k-points, bands at 4 k-points): 25 s on 16 vCPUs (Intel Xeon).", "Our DFT code, r²SCAN DFPT Γ-point phonons, permittivity and Born charges with their ground state (64 atoms, 3×3×3 k-mesh, further k-points of its own for the field's response): 9.2 min on 16 vCPUs (AMD EPYC).", "pydefect, finite-size charge corrections, 54 runs: 2 to 4 s each on 4 vCPUs, summing to 2.0 min.", "Its runs, timed or not, include those on the perfect crystal, and the semilocal search for the defect's structures."]}}